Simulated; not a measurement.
{"formula": "RbGaTe2", "space_group": "I4/mcm", "property": "effective masses", "method": {"name": "r²SCAN+rVV10 without spin–orbit coupling or phonons, as the bare bands' conductivity masses, averaged over each edge's carriers at 300 K", "program": "The DFT code and BoltzTraP2 26.3.1", "known_error": "In our tests against HSE06 with spin–orbit coupling, r²SCAN's mean masses were 8% off for the electrons of 12 semiconductors and 13% off for the holes of nine, which were mostly too light."}, "notes": ["A carrier's mass is the harmonic mean over directions.", "The distance to the next band is the least at one k-point, among the states within 0.1 eV of the edge.", "Spin–orbit coupling on its heavy atoms can change the masses markedly.", "Coordinates of k are in the reciprocal axes of the conventional cell.", "The remaining notes are on the crystal's structure and ground state.", "Without spin–orbit coupling, a narrow gap in r²SCAN+rVV10 of a compound of Sb, Te, Hg or Tl can be too wide as well as too narrow.", "With spin–orbit coupling a gap in r²SCAN+rVV10 is usually too narrow, so it needn't be nearer the real one than the gap without."], "caution": "Some of these results are doubtful; see the notes after them.", "structure": {"cell": {"a": 8.746, "c": 7.018}, "sites": [["Rb", "4a", 0, 0, 0.25], ["Ga", "4b", 0, 0.5, 0.25], ["Te", "8h", 0.161, 0.661, 0]], "relaxed_in": "r²SCAN+rVV10", "starting_structure": "a calculated one, made by putting other elements into a structure from the Materials Project or the Crystallography Open Database and relaxing it with the learned potential PET-OMat"}, "values": {"electron_mass_mₑ": 0.31, "electron_masses_by_direction_mₑ": {"in the ab plane": 0.32, "along c": 0.3}, "electron_density_of_states_mass_mₑ": 0.31, "effective_density_of_conduction_states_at_300_K_per_cm3": 4.3e+18, "conduction_bottom_at": "zone-boundary point k = (1, 0, 0)", "distance_to_the_next_conduction_band_eV": 2.03, "hole_mass_mₑ": 0.74, "hole_masses_by_direction_mₑ": {"in the ab plane": 0.69, "along c": 0.87}, "hole_density_of_states_mass_mₑ": 2.6, "effective_density_of_valence_states_at_300_K_per_cm3": 1.1e+20, "valence_top_at": "near k = (0.17, 0.17, 0)", "distance_to_the_next_valence_band_eV": 0.0}, "ground_state": {"method": "r²SCAN+rVV10", "program": "dft", "energy_above_hull_meV_per_atom": 0, "magnetic_order": "none"}, "notes_on_the_results": {"notes": ["With spin–orbit coupling the valence top is at Γ, so the holes' masses may differ from these."]}, "run_times": {"this_property": ["r²SCAN+rVV10 single point with band energies, 2 runs (8 atoms, 32 k-points): 4 s (bands at 1 k-point) and 9 s (bands at 27 k-points) on 4 vCPUs (AMD EPYC).", "r²SCAN+rVV10 single point with band energies, 5 runs (8 atoms, 32 k-points): from 10 s (bands at 250 k-points) to 15 s (bands at 320 k-points) on 16 vCPUs, summing to 62 s.", "BoltzTraP2, band interpolation and Boltzmann transport (8 atoms, 4 bands, 624 irreducible k-points): 15 s on 4 vCPUs (Intel Xeon).", "Together these used 18 vCPU-minutes."]}}